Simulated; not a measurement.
{"formula": "SrCa8As6", "space_group": "R-3", "property": "point defect", "of": {"defect": "O on As's site"}, "method": {"name": "r²SCAN+rVV10 supercell at one k-point, searched from several starting structures in PBEsol, corrected for its size, and set against HSE06's band edges", "program": "VASP 6.6.1, with our DFT code for the band edges and the permittivity, and pydefect 0.10.1 for the correction"}, "notes": ["Charges from +1 to −1 were calculated, in a supercell of 60 atoms whose images lie 12.0 Å apart. There, at one mean-value k-point, away from Γ, VASP relaxed 14 defect structures with PBEsol, and then, with r²SCAN+rVV10, the best at each charge that the defect held. A relaxation stops, often at its first step in the second functional, once it is predicted to gain under 4 meV more in the first or 8 meV in the second, and that gain is counted. One that runs out of steps may have up to 50 meV left. The size correction (after Kumagai and Oba) uses a static permittivity of 12.7 to 16.7 by axis.", "O₂ is taken as no richer than at 1000 K and 1 bar, and all else is at 0 K.", "The remaining notes are on the crystal's structure and ground state.", "The gap in r²SCAN+rVV10 is typically 20 to 30% too narrow, by our tests."], "caution": "Some of these results are doubtful; see the notes after them.", "values": {"host_band_gap_eV": 2.05, "stable_charges": [1, 0, -1], "transition_levels": [{"charges": "+1/0", "above_valence_band_eV": 1.44, "below_conduction_band_eV": 0.61}, {"charges": "0/-1", "above_valence_band_eV": 1.93, "below_conduction_band_eV": 0.12}], "formation_energy_with_fermi_level_at_valence_band_top_eV": {"+1": 0.39, "0": 1.83, "-1": 3.76}, "formation_energy_with_fermi_level_in_mid_gap_eV": 1.41, "growth_for_these_energies": {"favours_the_defect": "most", "chemical_potentials_from_elements_at_0_K_eV": {"O": -6.54, "As": -2.77}, "in_equilibrium_with": ["the phases into which the crystal would decompose, in its place", "solid Ca₃As₂ from our own calculations", "solid SrCa₂As₂ (structure by analogy)", "solid Ca₅As₃ from the Materials Project", "solid Sr₂Ca₂As₂O from Alexandria"]}, "unpaired_electrons": {"+1": 0, "0": 1, "-1": 0}, "capture_of_a_carrier": {"charge_before": 0, "captures": "hole", "zero_phonon_line_eV": 1.44, "relaxation_energy_eV": 0.6, "mean_phonon_energy_meV": 28, "huang_rhys_factor": 21.4, "classical_barrier_to_nonradiative_capture_eV": 0.29, "emission_peak_if_radiative_eV": 0.84, "emission_width_at_300_K_eV": 0.44}}, "structure": {"cell": {"a": 8.282, "c": 21.805}, "sites": [["Sr", "3a", 0, 0, 0], ["Ca", "6c", 0, 0, 0.333], ["Ca", "18f", 0.0006, 0.335, 0.7816], ["As", "18f", 0.0008, 0.3375, 0.9224]], "relaxed_in": "r²SCAN+rVV10", "starting_structure": "a calculated one from the Alexandria database"}, "ground_state": {"method": "r²SCAN+rVV10", "program": "our DFT code", "energy_above_hull_meV_per_atom": 20, "magnetic_order": "none"}, "notes_on_the_results": {"notes": ["Aligned by the mean electrostatic potential, HSE06's valence-band top lies 0.16 eV below r²SCAN+rVV10's, and its conduction-band bottom 0.20 eV above r²SCAN+rVV10's, whose gap is 1.69 eV with the supercell's settings. Unless it is said below, a deep level stays put while those edges move, so its depth changes by that edge's shift.", "At a charge of +1, it has 4 Ca at 2.29 to 2.32 Å, where As had 6 Ca at 2.86 to 3.23 Å and 1 Sr at 3.27 Å (of which 1 Sr is now 4.17 Å away and 2 Ca are now 4.30 to 4.33 Å away), and lies 1.2 Å off the site. At a charge of 0, with one unpaired electron and 49% of the atoms' spin on one O, three Ca and one Sr, it has 4 Ca at 2.24 Å, where As had 6 Ca at 2.86 to 3.23 Å and 1 Sr at 3.27 Å (of which 1 Sr is now 4.37 Å away and 2 Ca are now 4.49 Å away), and lies 1.6 Å off the site, and 4 Ca atoms have moved 0.6 to 0.7 Å off their sites. At a charge of −1, it has 4 Ca at 2.18 to 2.22 Å, where As had 6 Ca at 2.86 to 3.23 Å and 1 Sr at 3.27 Å (of which 1 Sr is now 4.46 Å away and 2 Ca are now 4.54 Å away), and lies 1.7 Å off the site, and 4 Ca atoms have moved 0.7 to 0.8 Å off their sites.", "These energies put the crystal 20 meV per atom above its competing phases of other formulas, which is within the functional's error, so it is taken as level with them, which narrows the chemical potentials' range or fixes them.", "At a charge of 0 the defect can capture a hole from the valence-band top, which frees 1.44 eV. The atoms then move, by 4.4 amu^½ Å in mass-weighted distance, and give 0.60 eV to phonons, so the emission peaks at 0.84 eV. Of that relaxation, 0.12 eV is the correction for the cell's size, mostly for the ions' polarisation beyond it. The motion and its forces are only those within the cell. By the forces that set off that motion, the phonons' mean energy is 28 meV, and so the Huang–Rhys factor is 21. That makes the band 0.31 eV wide at half its height in the cold, and 0.44 eV at 300 K. The two states' parabolas cross 0.29 eV up, which is the classical barrier to capture without light. Any error in HSE06's gap passes into these energies. Stiff modes rule the phonons' mean energy, so the Huang–Rhys factor is a lower bound. In our tests in GaN, this method's emission peaks were 0.15 to 0.9 eV too low.", "The level (0/−1) lies inside r²SCAN's own conduction band, and would leave the gap if it moved with that edge to HSE06's. Only the nearest neighbours are listed, so longer bonds may be left out."], "on_the_method": {"known_error": "Twenty donors' levels were 0.15 eV from measured ones on average, but the seven deeper than 0.1 eV were 0.4 off and the worst 1.4; formation energies were 0.5 eV off for Schottky and Frenkel pairs, nearly all in halides, and a like calculation of neutral oxygen vacancies was 0.8 eV off."}}, "run_times": {"this_property": ["Our DFT code, r²SCAN single point, 2 runs (15 atoms): 11 s (3×3×3 k-mesh) and 18 s (98 k-points) on 4 vCPUs (AMD EPYC).", "Our DFT code, r²SCAN single point with band energies, 2 runs (15 atoms, 3×3×3 k-mesh): 10 s (bands at 31 k-points) and 11 s (bands at 44 k-points) on 16 vCPUs (AMD EPYC).", "Our DFT code, r²SCAN single point with band energies (15 atoms, 3×3×3 k-mesh, bands at 7 k-points): 15 s on 4 vCPUs (AMD EPYC).", "Our DFT code, HSE06 single point with band energies (15 atoms, 3×3×3 k-mesh, bands at 4 k-points): 1.8 min on 16 vCPUs (AMD EPYC).", "Our DFT code, r²SCAN single point with band energies (15 atoms, 4×4×4 k-mesh, bands at 4 k-points): 9 s on 4 vCPUs (AMD EPYC).", "Our DFT code, r²SCAN DFPT Γ-point phonons, permittivity and Born charges with their ground state (15 atoms, 50 k-points, further k-points of its own for the field's response): 70 s on 16 vCPUs (Intel Xeon).", "pydefect, finite-size charge corrections, 15 runs: 2 s each on 4 vCPUs, summing to 30 s.", "Its runs, timed or not, include those on the perfect crystal, and any on an element, but not those behind its hull of competing phases."]}}